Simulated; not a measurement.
{"formula": "Ca3Pd2Ga3Ge", "space_group": "P-62m", "property": "orbital make-up of the electronic states", "method": {"name": "r²SCAN, with Löwdin's projections of the states", "program": "our DFT code", "known_error": "In our tests on 61 crystals, our DFT code and VASP agreed within 0.05 eV on a centre and 1 point on a share nine times in ten, but another choice of orbitals often changes a share by 10 to 60% of itself, and typically moves a centre by 0.1 eV, or by 0.3 for an early metal's d and 0.7 for a metal's p."}, "notes": ["Our DFT code projects the states on free atoms' orbitals, made orthogonal by Löwdin's method, and our own script averages over energy, so counts and shares are approximate.", "A shell's centre is the mean energy of the middle 80% of its filled states, over all its element's atoms, and its marks are the means around their 10% and 90% points. Its count includes its share of the bonds, so a formally empty shell has one too.", "Energies are from the Fermi level, and states are counted down to −12 eV, or −17 for Ga 4s, Ga 4p, Ge 4s and Ge 4p. A shell may have gaps between its marks, so its centre is a mean and needn't be a level. Weight in a distant band can pull a mark far out, and the centre too.", "Densities of states are of both spins, and are converged to about 5%, except beside narrow peaks and in dips. Those at the Fermi level are averaged over about 0.1 eV, so beside a steep edge they take in its tail.", "The rest of the states lies in shells that aren't named, such as most elements' outer s, or in no orbital, as between the atoms. Most metals' empty p shells aren't projected on, so their neighbours' counts and shares take in part of that weight.", "The empty d shell of Ca is projected on for the shares, and not for the counts.", "The d shell of Ca is wide enough to take in part of the neighbours' states, so its weight at the Fermi level can be too high."], "values": {"filled_shells": {"Pd 4d": {"electrons_per_atom": 9.6, "centre_eV": -3.08, "lower_mark_eV": -3.7, "upper_mark_eV": -2.2}, "Ga 4s": {"electrons_per_atom": 1.4, "centre_eV": -5.8, "lower_mark_eV": -8.5, "upper_mark_eV": -1.4}, "Ga 4p": {"electrons_per_atom": 2.3, "centre_eV": -2.54, "lower_mark_eV": -6.9, "upper_mark_eV": -0.4}, "Ge 4s": {"electrons_per_atom": 1.4, "centre_eV": -8.47, "lower_mark_eV": -10.7, "upper_mark_eV": -3.5}, "Ge 4p": {"electrons_per_atom": 3.0, "centre_eV": -3.3, "lower_mark_eV": -7.2, "upper_mark_eV": -0.9}}, "states_at_the_fermi_level_per_eV_per_atom": 0.29, "mean_states_per_eV_per_atom_in_ranges_from_the_fermi_level": {"−1.5 to 0 eV": 0.38, "−0.3 to 0 eV": 0.33, "0 to 0.3 eV": 0.31, "0 to 1.5 eV": 0.37}, "shares_at_the_fermi_level_percent": {"Ga 4p": 37, "Ca 3d": 27, "Pd 4d": 8, "Ga 4s": 6, "Ge 4p": 5, "Ge 4s": 1, "the rest": 15}, "states_at_the_fermi_level_per_eV_per_atom_of_its_element": {"Ca 3d": 0.24, "Pd 4d": 0.11, "Ga 4s": 0.055, "Ga 4p": 0.32, "Ge 4s": 0.033, "Ge 4p": 0.14}}, "structure": {"cell": {"a": 7.333, "c": 3.946}, "sites": [["Ca", "3f", 0.4059, 0, 0], ["Pd", "2d", "1/3", "2/3", 0.5], ["Ga", "3g", 0.7382, 0, 0.5], ["Ge", "1a", 0, 0, 0]], "relaxed_in": "r²SCAN", "starting_structure": "a calculated one from the Open Quantum Materials Database"}, "ground_state": {"method": "r²SCAN", "program": "our DFT code", "energy_above_hull_meV_per_atom": 117, "magnetic_order": "none"}, "notes_on_the_results": {"notes": ["Within 1.5 eV of the Fermi level the density of states, per eV and atom and averaged over about 0.1 eV, is highest (0.53) at −0.55 eV. Within 1.5 eV of the Fermi level it is lowest (0.28) at +0.10 eV."]}, "run_times": {"this_property": ["Our DFT code, r²SCAN single point with density of states, 2 runs (9 atoms, 324 k-points, 2,057-point k-mesh for the density of states): 20 to 26 s each on 16 vCPUs (AMD EPYC).", "Of these, the runs added for the analysis of the shells (methods run: r²SCAN) used 5.3 vCPU-minutes.", "Of these, the runs added for the analysis of the Fermi level (methods run: r²SCAN) used 6.9 vCPU-minutes.", "A calculation may also rest on runs that weren't added for it."]}}